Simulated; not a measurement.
{"formula": "Al2W3O12", "space_group": "Pbcn", "property": "the optical frequencies, with the atoms that move in each", "method": {"name": "lattice dynamics at Γ, starting from the crystal as relaxed in vdW-DF3-opt2", "program": "VASP 6.6.1", "run_in": "vdW-DF3-opt2", "as_run": ["VASP calculated the vibrations at Γ from displacements in vdW-DF3-opt2, for the relaxed crystal."], "in_general": "The harmonic frequencies at the zone centre of the primitive cell are calculated in the ground state's own method and magnetic order, for a metal or an insulator. They leave out the longitudinal shift, anharmonicity and the rest of the zone, so they can't show that a crystal is stable. Against 15 or more crystals' measurements, r²SCAN's and HSE06's highest frequency was typically 2 or 3% off, more if soft. Our DFT code gives the force constants, or VASP the forces on displaced atoms, from which our own scripts take them. The scripts impose the crystal's symmetry and the acoustic sum rule, and find the modes."}, "notes": ["VASP calculated the vibrations at Γ from displacements in vdW-DF3-opt2, for the relaxed crystal."], "caution": "Some of these results are doubtful; see the notes after them.", "structure": {"cell": {"a": 12.604, "b": 9.107, "c": 9.186}, "sites": [["Al", "8d", 0.1202, 0.2503, 0.0355], ["W", "4c", 0, 0.5234, 0.25], ["W", "8d", 0.1449, 0.1011, 0.3789], ["O", "8d", 0.0197, 0.1797, 0.4232], ["O", "8d", 0.0625, 0.3661, 0.8847], ["O", "8d", 0.0981, 0.4087, 0.1681], ["O", "8d", 0.1397, 0.0928, 0.9052], ["O", "8d", 0.1729, 0.1349, 0.1913], ["O", "8d", 0.2438, 0.1802, 0.493]], "relaxed_in": "vdW-DF3-opt2", "starting_structure": "a calculated one from the Materials Project"}, "values": {"lowest_optical_vibration_at_Γ_in_cm⁻¹": 9, "highest_vibration_at_Γ_without_the_longitudinal_shift_in_cm⁻¹": 1034}, "notes_on_the_results": {"notes": ["Optical vibrations at Γ in cm⁻¹, each with the element that has the largest share of its kinetic energy: 9 (86% O), 49 (52% O), 56 (61% W), 56 (61% W), 60 (62% W), 65 (63% W), 66 (63% W), 68 (58% W), 70 (62% W), 72 (63% W), 72 (57% W), 76 (71% W), 87 (65% O), 89 (66% O), 89 (61% W), 90 (88% O), 92 (63% O), 93 (52% W), 94 (63% W), 97 (46% W), 102 (65% W), 104 (64% W), 106 (73% W), 106 (76% O), 112 (55% W), 113 (57% W), 114 (73% W), 115 (74% W), 121 (54% W), 121 (71% W), 125 (65% W), 125 (50% W), 126 (79% W), 127 (61% W), 128 (74% W), 130 (74% W), 132 (47% O), 147 (71% O), 148 (91% O), 152 (52% O), 153 (58% O), 156 (49% W), 159 (66% W), 159 (73% O), 165 (85% O), 165 (55% W), 177 (76% O), 186 (82% O), 191 (87% O), 192 (75% O), 196 (76% O), 198 (80% O), 201 (86% O), 203 (78% O), 207 (75% O), 210 (91% O), 214 (84% O), 216 (93% O), 226 (82% O), 230 (83% O), 231 (82% O), 232 (88% O), 237 (90% O), 237 (86% O), 237 (93% O), 259 (82% O), 260 (97% O), 260 (85% O), 263 (95% O), 265 (76% O), 267 (85% O), 267 (78% O), 269 (90% O), 271 (79% O), 274 (91% O), 274 (68% O), 279 (87% O), 282 (77% O), 283 (80% O), 283 (95% O), 286 (77% O), 288 (79% O), 288 (79% O), 289 (89% O), 289 (90% O), 289 (88% O), 292 (91% O), 298 (83% O), 298 (92% O), 301 (84% O), 307 (88% O), 308 (83% O), 308 (82% O), 316 (94% O), 321 (91% O), 321 (78% O), 324 (87% O), 325 (89% O), 328 (86% O), 330 (86% O), 332 (93% O), 335 (91% O), 336 (78% O), 337 (83% O), 339 (88% O), 341 (81% O), 341 (85% O), 346 (71% O), 350 (97% O), 352 (79% O), 354 (90% O), 356 (90% O), 358 (66% O), 361 (96% O), 362 (80% O), 363 (90% O), 370 (94% O), 374 (90% O), 375 (85% O), 376 (81% O), 377 (94% O), 378 (91% O), 379 (89% O), 379 (84% O), 380 (76% O), 382 (89% O), 385 (95% O), 390 (85% O), 392 (77% O), 421 (76% Al), 421 (67% Al), 428 (63% Al), 429 (70% Al), 429 (75% Al), 430 (68% Al), 432 (66% Al), 436 (66% Al), 436 (57% Al), 436 (65% Al), 438 (58% Al), 441 (65% Al), 443 (53% Al), 445 (58% Al), 448 (60% Al), 460 (68% Al), 460 (55% Al), 464 (71% Al), 466 (67% Al), 470 (69% Al), 471 (53% Al), 487 (69% Al), 502 (70% Al), 503 (70% Al), 830 (90% O), 830 (90% O), 832 (90% O), 834 (90% O), 835 (90% O), 841 (89% O), 841 (89% O), 844 (90% O), 845 (90% O), 845 (90% O), 855 (90% O), 874 (90% O), 876 (90% O), 877 (91% O), 881 (90% O), 882 (91% O), 886 (91% O), 888 (91% O), 888 (91% O), 888 (91% O), 889 (91% O), 893 (91% O), 894 (91% O), 896 (91% O), 896 (91% O), 906 (91% O), 908 (91% O), 909 (91% O), 910 (91% O), 972 (94% O), 978 (96% O), 978 (92% O), 990 (96% O), 998 (96% O), 1009 (98% O), 1011 (96% O), 1012 (96% O), 1012 (98% O), 1015 (98% O), 1017 (95% O), 1018 (97% O), 1018 (96% O), 1021 (94% O), 1028 (96% O), 1028 (97% O), 1030 (98% O), 1034 (95% O), 1034 (100% O). In a polar crystal these are the transverse frequencies.", "The lowest frequency is too near zero to tell whether the crystal would distort, since for such a vibration a real one under 20 cm⁻¹ can't be told from an imaginary one.", "Each element's frequency in cm⁻¹, if one of its atoms moved in every primitive cell, all in step, with the other atoms held, as a root mean square over sites and directions: Al 412, W 313 and O 571. The root mean square of all the frequencies at Γ, with the three acoustic ones as zero, is 517 cm⁻¹."], "on_the_method": {"caveats": ["The lowest frequency is too near zero to tell whether the crystal would distort, since for such a vibration a real one under 20 cm⁻¹ can't be told from an imaginary one."]}}, "run_times": {"this_calculation": ["VASP, vdW-DF3-opt2 forces in one displaced cell for Γ phonons, 51 runs (68 atoms, 8 k-points): 21 to 71 min each on 16 vCPUs, summing to 27 h."]}}